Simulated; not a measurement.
{"formula": "SrZrGe2O7", "space_group": "C2", "property": "surface energy and band edges", "of": {"face": "(1 0 0)", "termination": "O, with O (out of GeO) at 0.68 Å, Ge (out of GeO) at 1.14 Å, O at 1.42 Å and SrZrO at 2.68 Å beneath it as cut"}, "method": {"name": "r²SCAN on a slab", "program": "dft"}, "notes": ["The cut isn't flat, but goes round some atoms.", "The cut breaks 9.3 Sr–O (2.43 to 2.82 Å) and 9.3 Zr–O (2.06 to 2.17 Å) bonds per nm², for the two new faces together.", "The slab is bare and stoichiometric. A learned potential (PET-OMat) chose its cut and starting positions, from which r²SCAN relaxed it.", "The remaining notes are on the crystal's structure and ground state.", "The gap in r²SCAN is typically 20 to 30% too narrow, by our tests."], "caution": "Some of these results are doubtful; see the notes after them.", "values": {"surface_energy_J_per_m2": null, "ionisation_energy_eV": null, "electron_affinity_eV": null}, "structure": {"cell": {"a": 7.211, "b": 8.888, "c": 4.859, "beta": 100.09}, "sites": [["Sr", "2a", 0, 0, 0], ["Zr", "2a", 0, 0.5952, 0], ["Ge", "4c", 0.2166, 0.2725, 0.4275], ["O", "2b", 0, 0.1961, 0.5], ["O", "4c", 0.1225, 0.7788, 0.2642], ["O", "4c", 0.1776, 0.4395, 0.2353], ["O", "4c", 0.2182, 0.6301, 0.7848]], "relaxed_in": "r²SCAN", "starting_structure": "a calculated one from the Open Quantum Materials Database", "slab": {"atoms": 33, "thickness_A": 10.6, "surface_cell": {"a": 4.86, "b": 8.89, "gamma": 90.0}}}, "ground_state": {"method": "r²SCAN", "program": "dft", "energy_above_hull_meV_per_atom": 12, "magnetic_order": "none"}, "notes_on_the_results": {"notes": ["More than 3.5 Å below the face, neighbouring atoms move 0.5 Å against each other as the slab relaxes, so it may no longer be a piece of this crystal. So its figures are unreliable, and none is given as a value."], "on_the_method": {"known_error": "None applies, since it gives no value."}}, "run_times": {"this_property": ["The learned potential PET-OMat, first guess at the structure, which DFT may not use (11 atoms): 17 s on 4 vCPUs (AMD EPYC).", "The learned potential PET-OMat, screening and relaxations of candidate slabs, 5 runs (at most 128 atoms): from 2.4 min (1 face) to 11 min (12 faces) on 16 vCPUs (AMD EPYC), summing to 23 min.", "r²SCAN single point, 27 runs: from 13 s (22 atoms, 54 k-points) to 12 min (132 atoms, 30 k-points, cell with vacuum) on 16 vCPUs, summing to 40 min.", "r²SCAN single point, 10 runs: from 12 s (11 atoms, 90 k-points) to 71 s (44 atoms, 10 k-points, cell with vacuum) on 4 vCPUs, summing to 4.8 min.", "r²SCAN relaxation in a fixed cell, 2 runs (cell with vacuum): 2.2 min (33 atoms, 9 k-points, 6 steps) and 2.9 min (44 atoms, 8 k-points, 8 steps) on 4 vCPUs (Intel Xeon Platinum 8488C).", "r²SCAN relaxation in a fixed cell, 7 runs (cell with vacuum): from 16 s (33 atoms, 8 k-points, 7 steps) to 65 s (66 atoms, 8 k-points, 9 steps) on 16 vCPUs (AMD EPYC), summing to 4.8 min.", "r²SCAN single point with band energies, 4 runs (cell with vacuum): from 59 s (55 atoms, 15 k-points, bands at 22 k-points) to 84 s (55 atoms, 20 k-points, bands at 29 k-points) on 16 vCPUs (AMD EPYC), summing to 4.9 min.", "r²SCAN single point with band energies, 2 runs (11 atoms, bands at 1 k-point): 8 s (36 k-points) and 10 s (54 k-points) on 4 vCPUs (AMD EPYC).", "HSE06 single point with band energies (11 atoms, 36 k-points, bands at 1 k-point): 14 s on 16 vCPUs (AMD EPYC).", "HSE06 single point, 4 runs (cell with vacuum): from 47 s (33 atoms, 6 k-points) to 78 s (44 atoms, 6 k-points) on 16 vCPUs (AMD EPYC), summing to 4.0 min.", "Together these used 21 vCPU-hours.", "These runs were for 8 cuts of its faces together."]}}